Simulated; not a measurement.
{"formula": "TlFe(PO4)2", "space_group": "C2/m", "property": "magnetic ordering temperature, exchange couplings and magnons", "method": {"name": "r²SCAN+U (U = 2.5 eV on Fe) fit to collinear orders' energies, with a classical Monte Carlo", "program": "The DFT code and UppASD 6.0.2", "known_error": "On oxides and fluorides with a U it was mostly too low, and came within a quarter of the measured ordering temperature for 7 of 9 in our first test but only 1 of 11 in a second, where it gave 0.1 to 2 times the measured one, and it was far too high for a ferromagnetic iodide."}, "notes": ["These values belong to the calculated collinear order, which may well not be the real one, and another order would have others.", "The couplings are from the energies of collinear orders, with the relaxed crystal held. 10 runs were made, in cells of up to 24 atoms. The k-meshes have 30 to 45 points.", "They are fitted to E = −Σ J e·e over pairs of unit vectors, so a positive J favours parallel spins. There are 5 couplings, out to 8.6 Å, which take in those of longer bonds. The fit has no separate term for 2 bonds within that reach, the shortest at 7.99 Å, so their couplings are either missing or taken in by others. They have as many terms as there are energies, so nothing tests the fit.", "The model leaves out anisotropy, which can hold a collinear order against a small gain.", "The Curie–Weiss temperature is much rougher than an ordering temperature, and can have the wrong sign where couplings compete.", "A coupling's neighbours are the number of such pairs that an atom of its first site has, on average.", "With the same couplings, quantum spins S would have mean-field and Curie–Weiss temperatures (S + 1)/S times as large as these classical ones.", "With a U the couplings and magnons may still be too strong. Classical spins order too low, which can hide that in the temperature.", "The values leave out spin–orbit coupling.", "The remaining notes are on the crystal's structure and ground state.", "In our tests on oxides, the gap in r²SCAN with a U missed measured ones by 0.5 eV on average, and was about as often too wide as too narrow.", "r²SCAN+U can choose the wrong magnetic order, or give one to a crystal that really has none."], "caution": "Some of these results are doubtful; see the notes after them.", "structure": {"cell": {"a": 7.991, "b": 5.318, "c": 6.783, "beta": 91.23}, "sites": [["Tl", "2a", 0, 0, 0], ["Fe", "2c", 0, 0, 0.5], ["P", "4i", 0.3496, 0, 0.2661], ["O", "4i", 0.2333, 0, 0.4384], ["O", "4i", 0.263, 0, 0.0617], ["O", "8j", 0.0373, 0.2612, 0.7234]], "relaxed_in": "r²SCAN+U (U = 2.5 eV on Fe)", "starting_structure": "a calculated one, made by putting other elements into a structure from the Materials Project or the Crystallography Open Database and relaxing it with the learned potential PET-OMat"}, "values": {"neel_temperature_K": null, "mean_field_temperature_K": null, "curie_weiss_temperature_K": -31, "model_keeps_the_order": false, "magnon_bandwidth_meV": null, "mean_spins_with_what_they_induce_μB": {"Fe": 5.0}, "chief_couplings": [{"pair": "Fe–Fe", "distance_Å": 4.8, "neighbours": 4, "spins": "half opposed", "J_meV": -0.42}, {"pair": "Fe–Fe", "distance_Å": 5.32, "neighbours": 2, "spins": "opposed", "J_meV": -2.91}, {"pair": "Fe–Fe", "distance_Å": 6.78, "neighbours": 2, "spins": "parallel", "J_meV": -0.02}, {"pair": "Fe–Fe", "distance_Å": 8.24, "neighbours": 4, "spins": "half opposed", "J_meV": -0.12}, {"pair": "Fe–Fe", "distance_Å": 8.62, "neighbours": 4, "spins": "opposed", "J_meV": -0.02}]}, "ground_state": {"method": "r²SCAN+U", "program": "dft", "energy_above_hull_meV_per_atom": 0, "magnetic_order": "antiferromagnetic"}, "notes_on_the_results": {"notes": ["All of one atom's couplings add up to: Fe +5.86 meV. In such a sum each counts as positive where it favours this order. In the model, parallel spins lie 7.0 meV per spin above this order, with the structure held.", "Cooled in UppASD, the model ends in a spiral or canted state, 0.05 meV per spin below this order. That gain is 1.6% of the cooled state's energy. In that state the Fe–Fe pairs at 4.80 Å that are parallel in this order have a mean cosine of 0.00, and the Fe–Fe pairs at 4.80 Å that are opposed in this order have a mean cosine of −0.16.", "In a classical Monte Carlo (UppASD) the cooled state orders at 4.1 K, against 23 K in mean field. Since that state isn't the collinear order that was calculated, neither of its temperatures is given as a value. In one direction its order has next to no stiffness, since its layers or chains are hardly coupled or since couplings cancel, and a lone layer or chain of such spins never quite orders. So the Monte Carlo's figure is only an estimate: the temperature at which the order spreads across the finite sample that was simulated, or across one of its layers. Whether and where the real crystal orders would depend on its anisotropy and on quantum fluctuations, which are left out."]}, "run_times": {"this_property": ["r²SCAN+U single point, 4 runs (24 atoms, spin-polarised): from 7 s to 25 s (both of those: 32 k-points) on 16 vCPUs (Intel Xeon), summing to 53 s.", "r²SCAN+U single point, 6 runs (24 atoms, spin-polarised): from 20 s (30 k-points) to 29 s (36 k-points) on 4 vCPUs (Intel Xeon), summing to 2.5 min.", "UppASD, classical Heisenberg Monte Carlo temperature scan with the model's ground state (2 spins and 16 couplings per cell, supercells of some thousands of spins): 24 s on 16 vCPUs (Intel Xeon).", "Together these used 30 vCPU-minutes."]}}